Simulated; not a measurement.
{"series": "Loss of X from Hf(OMe)3X as a radical, in the gas", "what_changes": "the ligand X", "about": "These values are gathered from the members' own records, and the series may have further members that aren't given here. A pair of members is compared in the methods that have both. The methods disagree on it if two put it in opposite orders, each by more than any stated margin, and it's otherwise too close to tell if one is within that margin. Signs are counted likewise. A percentage is null where the mean size is within the margin. Agreement between methods doesn't show that they're right.", "quantities": [{"quantity": "the reaction's enthalpy at 298 K, in kJ/mol", "methods_and_checks": ["Single points, in Gaussian bases, on PBE0-D3(BJ) structures, with shared vibrational and spin–orbit terms. CCSD(T) is in a triple-zeta basis, with MP2's correction to quadruple zeta. A member may never have been made. The check that follows covers only the members that are marked as within it. On 30 measured transition metals' bond enthalpies (nearly all to F, Cl or methyl, and none of them to Zr or Hf), ωB97M-V is off by a mean of 18 kJ/mol (4.8%), and passes the marks that were set beforehand."], "members": [{"member": "HfH(OMe)3 (X = H)", "ωB97M-V": 339.3, "PBE0-D3(BJ)": 319.9, "r²SCAN-D4": 321.8, "ωB97M(2)": 332.9, "CCSD(T)": 334.0}, {"member": "HfMe(OMe)3 (X = Me)", "ωB97M-V": 327.6, "PBE0-D3(BJ)": 312.5, "r²SCAN-D4": 299.0, "ωB97M(2)": 323.8, "CCSD(T)": 319.0}, {"member": "HfEt(OMe)3 (X = Et)", "ωB97M-V": 300.8, "PBE0-D3(BJ)": 284.7, "r²SCAN-D4": 271.2, "ωB97M(2)": 299.7, "CCSD(T)": 296.6}, {"member": "Hf(nPr)(OMe)3 (X = nPr, propyl)", "ωB97M-V": 304.5, "PBE0-D3(BJ)": 288.3, "r²SCAN-D4": 275.1, "ωB97M(2)": 303.9, "CCSD(T)": 300.9}, {"member": "Hf(iPr)(OMe)3 (X = iPr, isopropyl)", "ωB97M-V": 282.9, "PBE0-D3(BJ)": 265.3, "r²SCAN-D4": 252.4, "ωB97M(2)": 284.3, "CCSD(T)": 282.2}, {"member": "Hf(iBu)(OMe)3 (X = iBu, isobutyl)", "ωB97M-V": 310.3, "PBE0-D3(BJ)": 292.8, "r²SCAN-D4": 279.4, "ωB97M(2)": 309.0, "CCSD(T)": 305.7}, {"member": "Hf(tBu)(OMe)3 (X = tBu, tert-butyl)", "ωB97M-V": 274.9, "PBE0-D3(BJ)": 254.4, "r²SCAN-D4": 242.4, "ωB97M(2)": 278.1, "CCSD(T)": 276.3}, {"member": "Hf(CF3)(OMe)3 (X = CF3, trifluoromethyl)", "ωB97M-V": 342.4, "PBE0-D3(BJ)": 313.6, "r²SCAN-D4": 308.5, "ωB97M(2)": 335.6, "CCSD(T)": 334.3}, {"member": "Hf(vinyl)(OMe)3 (X = vinyl, vinyl)", "ωB97M-V": 359.9, "PBE0-D3(BJ)": 343.5, "r²SCAN-D4": 330.1, "ωB97M(2)": 358.9, "CCSD(T)": 354.9}, {"member": "HfPh(OMe)3 (X = Ph)", "ωB97M-V": 367.7, "PBE0-D3(BJ)": 349.7, "r²SCAN-D4": 334.5, "ωB97M(2)": 368.8, "CCSD(T)": 364.3}, {"member": "Hf(SiH3)(OMe)3 (X = SiH3, silyl)", "ωB97M-V": 283.6, "PBE0-D3(BJ)": 272.1, "r²SCAN-D4": 260.0, "ωB97M(2)": 279.3, "CCSD(T)": 279.1}, {"member": "Hf(SiMe3)(OMe)3 (X = SiMe3, trimethylsilyl)", "ωB97M-V": 270.6, "PBE0-D3(BJ)": 254.7, "r²SCAN-D4": 241.6, "ωB97M(2)": 266.5, "CCSD(T)": 266.8}, {"member": "HfF(OMe)3 (X = F)", "ωB97M-V": 664.7, "PBE0-D3(BJ)": 646.1, "r²SCAN-D4": 656.7, "ωB97M(2)": 657.7, "CCSD(T)": 668.4}, {"member": "HfCl(OMe)3 (X = Cl)", "ωB97M-V": 523.2, "PBE0-D3(BJ)": 512.4, "r²SCAN-D4": 516.1, "ωB97M(2)": 517.6, "CCSD(T)": 517.2}, {"member": "HfBr(OMe)3 (X = Br)", "ωB97M-V": 447.5, "PBE0-D3(BJ)": 446.5, "r²SCAN-D4": 450.3, "ωB97M(2)": 454.6, "CCSD(T)": 455.9}, {"member": "HfI(OMe)3 (X = I)", "ωB97M-V": 366.4, "PBE0-D3(BJ)": 368.8, "r²SCAN-D4": 367.4, "ωB97M(2)": 377.4, "CCSD(T)": 378.0}, {"member": "Hf(NCO)(OMe)3 (X = NCO, isocyanato)", "ωB97M-V": 527.0, "PBE0-D3(BJ)": 518.5, "r²SCAN-D4": 512.1, "ωB97M(2)": 529.5, "CCSD(T)": 528.9}, {"member": "Hf(NH2)(OMe)3 (X = NH2, amido)", "ωB97M-V": 431.0, "PBE0-D3(BJ)": 413.8, "r²SCAN-D4": 406.7, "ωB97M(2)": 427.9, "CCSD(T)": 426.3}, {"member": "Hf(NHMe)(OMe)3 (X = NHMe, methylamido)", "ωB97M-V": 396.4, "PBE0-D3(BJ)": 379.5, "r²SCAN-D4": 370.6, "ωB97M(2)": 396.9, "CCSD(T)": 397.9}, {"member": "Hf(NHtBu)(OMe)3 (X = NHtBu, tert-butylamido)", "ωB97M-V": 410.6, "PBE0-D3(BJ)": 392.1, "r²SCAN-D4": 383.3, "ωB97M(2)": 411.5, "CCSD(T)": 411.8}, {"member": "Hf(NMe2)(OMe)3 (X = NMe2, dimethylamido)", "ωB97M-V": 372.9, "PBE0-D3(BJ)": 356.1, "r²SCAN-D4": 346.4, "ωB97M(2)": 376.1, "CCSD(T)": 378.0}, {"member": "Hf(NEtMe)(OMe)3 (X = NEtMe, ethylmethylamido)", "ωB97M-V": 375.4, "PBE0-D3(BJ)": 357.6, "r²SCAN-D4": 348.0, "ωB97M(2)": 378.7, "CCSD(T)": 380.7}, {"member": "Hf(NEt2)(OMe)3 (X = NEt2, diethylamido)", "ωB97M-V": 372.2, "PBE0-D3(BJ)": 354.3, "r²SCAN-D4": 344.1, "ωB97M(2)": 375.9, "CCSD(T)": 378.4}, {"member": "Hf(NiPr2)(OMe)3 (X = NiPr2, diisopropylamido)", "ωB97M-V": 378.1, "PBE0-D3(BJ)": 357.7, "r²SCAN-D4": 346.8, "ωB97M(2)": 380.5, "CCSD(T)": 381.2}, {"member": "Hf(hmds)(OMe)3 (X = hmds, bis(trimethylsilyl)amido)", "ωB97M-V": 472.6, "PBE0-D3(BJ)": 452.1, "r²SCAN-D4": 440.4, "ωB97M(2)": 475.4, "CCSD(T)": 477.9}, {"member": "Hf(OH)(OMe)3 (X = OH, hydroxo)", "ωB97M-V": 537.9, "PBE0-D3(BJ)": 518.7, "r²SCAN-D4": 520.1, "ωB97M(2)": 534.7, "CCSD(T)": 540.7}, {"member": "Hf(OMe)4 (X = OMe, methoxo)", "ωB97M-V": 482.4, "PBE0-D3(BJ)": 461.8, "r²SCAN-D4": 458.7, "ωB97M(2)": 484.6, "CCSD(T)": 495.5}, {"member": "Hf(OMe)3(OEt) (X = OEt, ethoxo)", "ωB97M-V": 483.4, "PBE0-D3(BJ)": 462.6, "r²SCAN-D4": 459.2, "ωB97M(2)": 486.7, "CCSD(T)": 498.4}, {"member": "Hf(OMe)3(OiPr) (X = OiPr, isopropoxo)", "ωB97M-V": 493.0, "PBE0-D3(BJ)": 472.3, "r²SCAN-D4": 468.4, "ωB97M(2)": 495.4, "CCSD(T)": 505.9}, {"member": "Hf(OMe)3(OtBu) (X = OtBu, tert-butoxo)", "ωB97M-V": 496.0, "PBE0-D3(BJ)": 475.0, "r²SCAN-D4": 470.7, "ωB97M(2)": 498.7, "CCSD(T)": 509.2}, {"member": "Hf(OMe)3(OSiMe3) (X = OSiMe3, trimethylsiloxo)", "ωB97M-V": 567.2, "PBE0-D3(BJ)": 546.4, "r²SCAN-D4": 541.9, "ωB97M(2)": 569.7, "CCSD(T)": 580.3}, {"member": "Hf(OMe)3(SH) (X = SH, sulfanyl)", "ωB97M-V": 401.2, "PBE0-D3(BJ)": 392.3, "r²SCAN-D4": 390.0, "ωB97M(2)": 399.0, "CCSD(T)": 397.2}, {"member": "Hf(OMe)3(SMe) (X = SMe, methanethiolato)", "ωB97M-V": 369.1, "PBE0-D3(BJ)": 359.2, "r²SCAN-D4": 356.1, "ωB97M(2)": 368.7, "CCSD(T)": 368.5}], "agreement": {"margin": 4.0, "all methods": {"on_each_member's_sign": {"agree": 33, "disagree": 0}, "on_each_pair's_order": {"agree": 496, "disagree": 11, "too_close_to_tell": 21}}, "PBE0-D3(BJ) against ωB97M-V": {"on_each_member's_sign": {"agree": 33, "disagree": 0}, "on_each_pair's_order": {"agree": 501, "disagree": 4, "too_close_to_tell": 23}, "mean_difference": -16.3, "mean_absolute_difference_as_percent_of_the_mean_size": 4.1, "mean_absolute_difference_in_changes_between_members_as_percent_of_their_mean_size": 5.6}, "r²SCAN-D4 against ωB97M-V": {"on_each_member's_sign": {"agree": 33, "disagree": 0}, "on_each_pair's_order": {"agree": 500, "disagree": 8, "too_close_to_tell": 20}, "mean_difference": -23.1, "mean_absolute_difference_as_percent_of_the_mean_size": 5.8, "mean_absolute_difference_in_changes_between_members_as_percent_of_their_mean_size": 9.4}, "ωB97M(2) against ωB97M-V": {"on_each_member's_sign": {"agree": 33, "disagree": 0}, "on_each_pair's_order": {"agree": 507, "disagree": 0, "too_close_to_tell": 21}, "mean_difference": 0.161, "mean_absolute_difference_as_percent_of_the_mean_size": 0.8, "mean_absolute_difference_in_changes_between_members_as_percent_of_their_mean_size": 4.2}, "CCSD(T) against ωB97M-V": {"on_each_member's_sign": {"agree": 33, "disagree": 0}, "on_each_pair's_order": {"agree": 505, "disagree": 0, "too_close_to_tell": 23}, "mean_difference": 1.75, "mean_absolute_difference_as_percent_of_the_mean_size": 1.4, "mean_absolute_difference_in_changes_between_members_as_percent_of_their_mean_size": 7.3}}}, {"quantity": "the length of the bond that breaks, in Å", "methods_and_checks": ["Relaxed in PBE0-D3(BJ), in the DFT code. On 33 measured gas-phase bond lengths, PBE0-D3(BJ) is off by a mean of 0.009 Å (0.5%), and passes the marks that were set beforehand."], "members": [{"member": "HfH(OMe)3 (X = H)", "PBE0-D3(BJ)": 1.851}, {"member": "HfMe(OMe)3 (X = Me)", "PBE0-D3(BJ)": 2.221}, {"member": "HfEt(OMe)3 (X = Et)", "PBE0-D3(BJ)": 2.224}, {"member": "Hf(nPr)(OMe)3 (X = nPr, propyl)", "PBE0-D3(BJ)": 2.223}, {"member": "Hf(iPr)(OMe)3 (X = iPr, isopropyl)", "PBE0-D3(BJ)": 2.228}, {"member": "Hf(iBu)(OMe)3 (X = iBu, isobutyl)", "PBE0-D3(BJ)": 2.235}, {"member": "Hf(tBu)(OMe)3 (X = tBu, tert-butyl)", "PBE0-D3(BJ)": 2.235}, {"member": "Hf(CF3)(OMe)3 (X = CF3, trifluoromethyl)", "PBE0-D3(BJ)": 2.308}, {"member": "Hf(vinyl)(OMe)3 (X = vinyl, vinyl)", "PBE0-D3(BJ)": 2.218}, {"member": "HfPh(OMe)3 (X = Ph)", "PBE0-D3(BJ)": 2.226}, {"member": "Hf(SiH3)(OMe)3 (X = SiH3, silyl)", "PBE0-D3(BJ)": 2.744}, {"member": "Hf(SiMe3)(OMe)3 (X = SiMe3, trimethylsilyl)", "PBE0-D3(BJ)": 2.746}, {"member": "HfF(OMe)3 (X = F)", "PBE0-D3(BJ)": 1.92}, {"member": "HfCl(OMe)3 (X = Cl)", "PBE0-D3(BJ)": 2.37}, {"member": "HfBr(OMe)3 (X = Br)", "PBE0-D3(BJ)": 2.526}, {"member": "HfI(OMe)3 (X = I)", "PBE0-D3(BJ)": 2.751}, {"member": "Hf(NCO)(OMe)3 (X = NCO, isocyanato)", "PBE0-D3(BJ)": 2.055}, {"member": "Hf(NH2)(OMe)3 (X = NH2, amido)", "PBE0-D3(BJ)": 2.037}, {"member": "Hf(NHMe)(OMe)3 (X = NHMe, methylamido)", "PBE0-D3(BJ)": 2.032}, {"member": "Hf(NHtBu)(OMe)3 (X = NHtBu, tert-butylamido)", "PBE0-D3(BJ)": 2.037}, {"member": "Hf(NMe2)(OMe)3 (X = NMe2, dimethylamido)", "PBE0-D3(BJ)": 2.033}, {"member": "Hf(NEtMe)(OMe)3 (X = NEtMe, ethylmethylamido)", "PBE0-D3(BJ)": 2.044}, {"member": "Hf(NEt2)(OMe)3 (X = NEt2, diethylamido)", "PBE0-D3(BJ)": 2.045}, {"member": "Hf(NiPr2)(OMe)3 (X = NiPr2, diisopropylamido)", "PBE0-D3(BJ)": 2.052}, {"member": "Hf(hmds)(OMe)3 (X = hmds, bis(trimethylsilyl)amido)", "PBE0-D3(BJ)": 2.065}, {"member": "Hf(OH)(OMe)3 (X = OH, hydroxo)", "PBE0-D3(BJ)": 1.934}, {"member": "Hf(OMe)4 (X = OMe, methoxo)", "PBE0-D3(BJ)": 1.916}, {"member": "Hf(OMe)3(OEt) (X = OEt, ethoxo)", "PBE0-D3(BJ)": 1.916}, {"member": "Hf(OMe)3(OiPr) (X = OiPr, isopropoxo)", "PBE0-D3(BJ)": 1.916}, {"member": "Hf(OMe)3(OtBu) (X = OtBu, tert-butoxo)", "PBE0-D3(BJ)": 1.913}, {"member": "Hf(OMe)3(OSiMe3) (X = OSiMe3, trimethylsiloxo)", "PBE0-D3(BJ)": 1.937}, {"member": "Hf(OMe)3(SH) (X = SH, sulfanyl)", "PBE0-D3(BJ)": 2.47}, {"member": "Hf(OMe)3(SMe) (X = SMe, methanethiolato)", "PBE0-D3(BJ)": 2.45}]}]}